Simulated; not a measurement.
{"formula": "Ca5MnBr12", "space_group": "C2/m", "property": "band gap", "method": {"name": "HSE06, without phonons or spin–orbit coupling", "program": "dft"}, "notes": ["Whether the gap is direct is left open, since the calculated cell is nearly 3 copies of a smaller one, whose bands it folds together.", "Excitations within a partly filled d shell can absorb light far below this gap.", "The remaining notes are on the crystal's structure and ground state.", "r²SCAN+U+rVV10 can choose the wrong magnetic order, or give one to a crystal that really has none."], "caution": "The crystal's structure or ground state is in some doubt; see the notes after the results.", "values": {"band_gap_eV": 5.12, "gap_type": null, "least_direct_gap_eV": null, "sizes_of_the_largest_moments_within_atomic_spheres_μB": {"Mn": 4.59}}, "structure": {"cell": {"a": 7.205, "b": 12.479, "c": 12.752, "beta": 79.15}, "sites": [["Ca", "2a", 0, 0, 0], ["Ca", "4g", 0, 0.3334, 0], ["Ca", "4h", 0, 0.1667, 0.5], ["Mn", "2d", 0, 0.5, 0.5], ["Br", "4i", 0.1448, 0, 0.6213], ["Br", "4i", 0.2904, 0, 0.1269], ["Br", "8j", 0.117, 0.3426, 0.6213], ["Br", "8j", 0.2086, 0.167, 0.873]], "relaxed_in": "r²SCAN+U+rVV10 (U = 1.7 eV on Mn)", "starting_structure": "a calculated one from the Alexandria database"}, "ground_state": {"method": "r²SCAN+U+rVV10", "program": "dft", "energy_above_hull_meV_per_atom": 8, "band_gap_eV": 4.37, "magnetic_order": "ferromagnetic", "kind_of_order_is_decided_in_this_method": false}, "notes_on_the_results": {"notes": ["The remaining notes are on the crystal's structure and ground state.", "The magnetic order is undecided, since the lowest states are too close to rank with confidence. The spins lie 7.2 Å or more apart and hardly couple, so they would be paramagnetic at all but the lowest temperatures.", "The gap depends on the order: in r²SCAN+U+rVV10 and on the same k-points, another state, with opposed spins and no net moment, has a gap that is 0.10 eV wider."], "on_the_method": {"known_error": "We have no test on such salts of divalent manganese, and in our tests on ten ionic halides without moments, to which it gave 4 to 6 eV, HSE06 was 1.1 to 2.6 eV narrower than the measured band gap."}}, "run_times": {"this_property": ["HSE06 single point with band energies (18 atoms, 12 k-points, bands at 6 k-points, spin-polarised): 2.5 min on 16 vCPUs (Intel Xeon)."]}}